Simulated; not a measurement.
{"formula": "Ba2GdNpO6", "space_group": "Fm-3m", "property": "refractive index and optical absorption", "method": {"name": "r²SCAN by independent particles, moved to HSE06's gap, without excitons, local fields, phonons or spin–orbit coupling", "program": "dft", "known_error": "We have no test on magnets, and in our tests on 54 other crystals with direct gaps over 1.2 eV, it missed the refractive index measured below the gap by 3% on average."}, "notes": ["Spin–orbit coupling, which is left out, splits a partly filled f shell, and may change the gap and this spectrum markedly.", "The onsets share the error of HSE06's gap. We have no test on such magnets, and in our tests on four magnetic dioxides of actinides HSE06 missed the measured gap by 0.3 eV on average.", "The remaining notes are on the crystal's structure and ground state.", "A partly filled 5f shell has several states in r²SCAN, and a calculation can end in one that is up to 0.1 eV per atom above the lowest, with another gap and another ranking of the magnetic orders.", "The ground state's moments on neptunium are the spins alone, without the orbital moments that spin–orbit coupling brings. The real moments on neptunium, and their order, may be quite different, or they may vanish.", "r²SCAN puts the filled 5f levels of neptunium too high and the empty ones too low, so the real gap may be much wider than r²SCAN's, as it was by 1.5 to 2 eV in our tests of three dioxides.", "r²SCAN can choose the wrong magnetic order, or give one to a crystal that really has none."], "caution": "Some of these results are doubtful; see the notes after them.", "structure": {"cell": {"a": 8.78}, "sites": [["Ba", "8c", 0.25, 0.25, 0.25], ["Gd", "4a", 0, 0, 0], ["Np", "4b", 0.5, 0.5, 0.5], ["O", "24e", 0.2573, 0, 0]], "relaxed_in": "r²SCAN", "starting_structure": "a guess, made by putting other elements into another crystal's structure, and relaxing or resizing it with learned potentials"}, "values": {"refractive_index_at_long_wavelengths": 1.98, "electronic_permittivity": 3.93, "refractive_index_at_589_nm": 2.02, "abbe_number": 35, "onset_of_direct_absorption_at_1_per_μm_eV": 3.53, "onset_above_band_gap_eV": 0.48, "onset_of_direct_absorption_at_10_per_μm_eV": 5.31, "direct_absorption_at_589_nm_per_μm": 0, "efficiency_of_an_ideal_solar_cell_0.5_μm_thick_by_direct_absorption_percent": 1.3}, "ground_state": {"method": "r²SCAN", "program": "dft", "energy_above_hull_meV_per_atom": 0, "magnetic_order": "antiferromagnetic"}, "notes_on_the_results": {"notes": ["Every transition is moved up by 2.00 eV, which makes the least direct gap 3.05 eV, as in HSE06. That is also its band gap.", "The transition across r²SCAN's least direct gap is forbidden or nearly so: its Kane energy 2|p|²/m is under 0.01 eV. The first transition at that point whose mean Kane energy is 1 eV or more lies 2.85 eV higher.", "Direct absorption that is under 1 per μm, but can still matter in a thick piece, begins at the least direct gap of 3.05 eV.", "Some polarisation reaches 1 per μm at 3.30 eV, but from 3.34 to 3.51 eV none does, and only at 3.66 eV do they all. In between, the strongest absorption falls back to 0.00 per μm, at 3.43 eV.", "Up to 10 eV, the mean ε₂, smoothed by 0.1 eV, has peaks of 0.24 at 3.7 eV, 2.8 at 5.8 eV, 2.6 at 6.3 eV and 6.9 at 9.1 eV.", "Sunlight (AM1.5G) offers 1.6 mA/cm² above the band gap of 3.05 eV, of which a film 500 nm thick on a mirror, with no reflection at its front, absorbs 0.5. With only the radiative loss of a perfect absorber with that gap, a film's efficiency would be 1.3%. That is as uncertain as the absorption near the edge.", "The shift exceeds the gap that it corrects, so the strength of the absorption near the edge is uncertain. Where that absorption is strong, the index is uncertain too, even at long wavelengths. In a magnet one shift for all transitions is crude, and those within an ion's own shell, which colour many such crystals, are missing. Its magnetic order, with its orbitals, has less symmetry than the given structure, and so adds to any difference between polarisations. Domains, or warmth, would average that part out. With Np, spin–orbit coupling could lower the edge by anything from almost nothing to about 1.2 eV, and no value from this spectrum is corrected for that. If p, d or f levels of Np form a band edge, spin–orbit coupling mixes them, which can brighten a weak or forbidden transition, though not one that parity forbids, and can shrink the spread between polarisations. r²SCAN misplaces the f levels of Gd and Np, so the transitions from or to them are unreliable.", "The order of its spins splits polarisations that the given structure makes alike, so the spread of the onsets is unsure, and the birefringence may owe something to that order.", "A weaker band lies below the main absorption, and the onset at 1 per μm may be either's.", "The remaining notes are on the crystal's structure and ground state.", "In its magnetic order, a distortion strains the crystal by up to 0.3% and shifts atoms by up to 0.04 Å, which is averaged out in the structure that is given."]}, "run_times": {"this_property": ["HSE06 single point with band energies, 2 runs (20 atoms, 25 k-points, bands at 4 k-points, spin-polarised): 4.5 to 22 min each on 16 vCPUs (AMD EPYC).", "PBEsol+U single point, 2 runs (20 atoms, 16 k-points, spin-polarised): 9 to 24 s each on 4 vCPUs.", "PBEsol+U search for the lowest filling of the orbitals (20 atoms, 16 k-points, spin-polarised, light settings): 3.0 min on 4 vCPUs (AMD EPYC).", "r²SCAN single point with independent-particle optics, 2 runs (20 atoms, 32 k-points, spin-polarised): 50 s (1 k-point for the optics, 95 empty bands) and 25 min (137 empty bands, k·p interpolation between the k-points) on 4 vCPUs (AMD EPYC).", "Together these used 8.9 vCPU-hours."]}}